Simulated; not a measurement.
{"formula": "MgSiP2", "space_group": "I-42d", "property": "relaxed structure and ground state", "method": {"name": "vdW-DF3-opt2", "program": "VASP 6.6.1", "in_general": "The crystal is relaxed with density functional theory in VASP, a plane-wave PAW code, using vdW-DF3-opt2, a nonlocal van der Waals functional, with spin. DFT starts from a learned potential's guess (PET-MAD or PET-OMat) where that lies near the starting structure, and from the starting structure too where the guess goes far. A few collinear magnetic orders are tried wherever a moment survives, and the relaxation keeps the starting symmetry unless such an order lowers it. All this is at 0 K, for perfectly ordered crystals, without zero-point energy, spin–orbit coupling or a Hubbard U. VASP gives the energies, forces and stresses, and our own optimiser moves the atoms and the cell, with the stress corrected for the finite cutoff."}, "structure": {"cell": {"a": 5.727, "c": 10.2}, "sites": [["Mg", "4a", 0, 0, 0], ["Si", "4b", 0, 0, 0.5], ["P", "8d", 0.2907, 0.25, 0.125]], "relaxed_in": "vdW-DF3-opt2", "starting_structure": "a calculated one from the Open Quantum Materials Database", "before_relaxation": {"space_group": "I-42d", "cell": {"a": 5.737, "c": 10.253}, "sites": [["Mg", "4a", 0, 0, 0], ["Si", "4b", 0, 0, 0.5], ["P", "8d", 0.2911, 0.25, 0.125]]}}, "values": {"volume_Å3_per_atom": 20.91, "density_g_per_cm3": 2.27, "formation_energy_eV_per_atom": -0.447, "band_gap_eV": 1.31, "least_direct_gap_eV": 1.31, "magnetic_order": "none"}, "notes_on_the_results": {"notes": ["Relaxed MgSiP₂: space group I-42d, 8 atoms in the primitive cell, 20.91 Å³ per atom, 2.27 g/cm³", "Neighbours: Mg has 4 P at 2.54 Å [MgP₄ tetrahedron, angles 105 to 120°]. Si has 4 P at 2.26 Å [SiP₄ tetrahedron]. P has 2 Si at 2.26 Å (116° apart) and 2 Mg at 2.54 Å. The shortest Mg–Mg distance is 3.83 Å, Mg–Si 3.83 Å and Si–Si 3.83 Å.", "Formation energy: −0.447 eV per atom, from hcp Mg (space group P6_3/mmc), Si (space group Fd-3m) and black P (space group Cmce; measured enthalpies start from red P or else from white P, which lies higher).", "Magnetism: no moments survive from a start with parallel spins.", "Band gap (vdW-DF3-opt2): 1.31 eV, direct, at Γ."]}, "run_times": {"this_calculation": ["VASP, vdW-DF3-opt2 single point, 2 runs (8 atoms): 22 s (32 k-points, spin-polarised, light settings) and 35 s (147 k-points) on 16 vCPUs.", "The learned potential PET-OMat, finite-difference Hessian to precondition DFT's relaxation (8 atoms): 13 s on 4 vCPUs (AMD EPYC).", "VASP, vdW-DF3-opt2 relaxation (8 atoms, 32 k-points, 3 steps): 85 s on 16 vCPUs (AMD EPYC).", "VASP, vdW-DF3-opt2 single point with band energies (8 atoms, 75 k-points, bands at 62 k-points): 38 s on 16 vCPUs (Intel Xeon).", "Together these used 49 vCPU-minutes."]}}